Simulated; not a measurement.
{"formula": "Bi2Se3", "space_group": "R-3m", "property": "a dopant's or impurity's charge states, levels and formation energy", "of": {"defect": "interstitial P"}, "series": ["Guests between the atoms in Bi2Se3 (R-3m)", "P between the atoms in different crystals"], "results": {"r²SCAN+rVV10": {"method": {"name": "r²SCAN+rVV10 supercell at one k-point, searched from several starting structures in PBEsol, corrected for its size, and set against HSE06's band edges, with the energies of the states that are stable or nearly so from a larger supercell of 95 atoms at four k-points", "program": "VASP 6.6.1 for the supercells and the alignment of the band edges, and our DFT code for the host's permittivities, gap in HSE06 and competing phases, with our own scripts for the search, the relaxations and the size correction", "known_error": "As it's run here, against 10 measured levels of interstitials (all in Si or Ge), this method was 0.08 eV off on average, or 7% of the gap (18% at worst), where guessing mid-gap is 27% off. Any that it didn't find in the gap (2) count as at its edge. That passed our mark. For impurities of all sorts it missed our pass mark in Ge, since it lacked over a fifth of the levels and it often mistook the change from one guest to another: 29 levels were 24% of the gap off on average, and mostly too high. The tests of the method as it's run here weren't blind: the calculation, and our rules for which values count, were refined after results on those cases had been seen, though nothing was fitted to them. Formation energies were checked only for 8 interstitial 3d metals in Si, and were 0.43 eV (16%) from measured ones on average, and mostly too low.", "formation_energies": "They are VASP's, all lowered by 0.06 eV, which is our DFT code's difference from it on single points at a charge of +3, each with its own elements. That is because VASP's PAW files here are lighter."}, "values": {"host_band_gap_in_HSE06_eV": 0.81, "stable_charges": [5, 3, 1, -1], "further_charges_may_be_stable": true, "transition_levels": [{"charges": "+5/+3", "above_valence_band_eV": 0.12, "below_conduction_band_eV": 0.68}, {"charges": "+3/+1", "above_valence_band_eV": 0.65}, {"charges": "+1/-1", "above_valence_band_eV": 0.66, "below_conduction_band_eV": 0.15}], "formation_energy_with_fermi_level_at_valence_band_top_eV": {"+5": 0.05, "+4": 0.35, "+3": 0.3, "+2": 1.0, "+1": 1.6, "0": 2.31, "-1": 2.92}, "formation_energy_with_fermi_level_in_mid_gap_eV": 1.51, "growth_for_these_energies": {"favours_the_defect": "most", "chemical_potentials_from_elements_at_0_K_eV": {"P": 0.0}, "in_equilibrium_with": ["elemental P"]}}, "bader_charges": {"method": "Bader's partition of r²SCAN+rVV10's density in our DFT code, on VASP's structures and spins, in units of e. They are usually much smaller than formal charges.", "by_the_cell's_charge": {"+5": {"guest": 0.56, "nearest_neighbours": [{"element": "Se", "count": 4, "mean_charge": -0.4, "in_the_perfect_crystal": -0.66}]}, "+3": {"guest": 0.46, "nearest_neighbours": [{"element": "Se", "count": 3, "mean_charge": -0.53, "in_the_perfect_crystal": -0.66}]}, "+1": {"guest": 0.08, "nearest_neighbours": [{"element": "Bi", "count": 1, "mean_charge": 1.02, "in_the_perfect_crystal": 1.11}, {"element": "Se", "count": 2, "mean_charge": -0.65, "in_the_perfect_crystal": -0.9}]}, "−1": {"guest": -0.29, "nearest_neighbours": [{"element": "Bi", "count": 2, "mean_charge": 0.98, "in_the_perfect_crystal": 1.11}, {"element": "Se", "count": 1, "mean_charge": -0.48, "in_the_perfect_crystal": -0.66}]}}}, "second_code": {"method": "Our DFT code repeated the stable states in r²SCAN+rVV10 as single points on VASP's structures and spins, with its own PAW files and its own energies of the elements. It then searched each for a lower electronic state, with the spin free and the atoms held. The structures, the band edges, any change in a larger supercell and any hydrogen-like estimate are taken from the first calculation, so those aren't checked.", "levels_above_valence_band": {"(+5/+3)": {"VASP_eV": 0.12, "dft_eV": 0.14, "difference_as_percent_of_the_gap": 2.5}, "(+3/+1)": {"VASP_eV": 0.65, "dft_eV": 0.65, "difference_as_percent_of_the_gap": -0.2}, "(+1/−1)": {"VASP_eV": 0.66, "dft_eV": 0.68, "difference_as_percent_of_the_gap": 1.7}}, "formation_energy_from_the_elements_in_mid_gap": {"VASP_eV": 1.57, "dft_eV": 1.51, "difference_as_percent": -3.8}, "search_by_charge": {"+5": "It found no state more than 0.05 eV lower.", "+3": "It found no state more than 0.05 eV lower.", "+1": "It found no state more than 0.05 eV lower.", "−1": "It found no state more than 0.05 eV lower."}}}, "HSE06": {"method": {"name": "HSE06 supercell at one k-point, with the atoms relaxed from where r²SCAN+rVV10 left them after a search in PBEsol, and corrected for its size, with r²SCAN+rVV10's changes of energy in a larger supercell of 95 atoms at four k-points", "program": "Our DFT code, after the semilocal runs in VASP 6.6.1, with our own scripts for the search, the relaxations and the size correction", "known_error": "As it's run here, against 9 measured levels of interstitials (all in Si or Ge), this method was 0.13 eV off on average, or 12% of the gap (28% at worst), where guessing mid-gap is 26% off. Any that it didn't find in the gap (2) count as at its edge. That missed our pass mark, since it lacked over a fifth of the levels. It gave no value for 1 more. For impurities of all sorts it missed our pass mark in Ge, since it lacked over a fifth of the levels and it often mistook the change from one guest to another: 30 levels were 24% of the gap off on average, and mostly too high. The tests of the method as it's run here weren't blind: the calculation, and our rules for which values count, were refined after results on those cases had been seen, though nothing was fitted to them."}, "values": {"host_band_gap_eV": 0.84, "stable_charges": [5, 3, -1], "further_charges_may_be_stable": true, "transition_levels": [{"charges": "+5/+3", "above_valence_band_eV": 0.28, "below_conduction_band_eV": 0.56}, {"charges": "+3/-1", "above_valence_band_eV": 0.75, "below_conduction_band_eV": 0.09}]}}, "DD-RSH-CAM": {"method": {"name": "DD-RSH-CAM supercell at one k-point, with the atoms relaxed from where r²SCAN+rVV10 left them after a search in PBEsol, and corrected for its size, with r²SCAN+rVV10's changes of energy in a larger supercell of 95 atoms at four k-points", "program": "Our DFT code, after the semilocal runs in VASP 6.6.1, with our own scripts for the search, the relaxations and the size correction", "known_error": "As it's run here, against 9 measured levels of interstitials (all in Si or Ge), this method was 0.23 eV off on average, or 20% of the gap (54% at worst), and mostly too high, where guessing mid-gap is 26% off. Any that it didn't find in the gap (2) count as at its edge. That missed our pass mark, since it lacked over a fifth of the levels. It gave no value for 1 more. For impurities of all sorts it missed our pass mark in Ge, since it lacked over a fifth of the levels and it often mistook the change from one guest to another: 30 levels were 23% of the gap off on average, and mostly too high. The tests of the method as it's run here weren't blind: the calculation, and our rules for which values count, were refined after results on those cases had been seen, though nothing was fitted to them."}, "values": {"host_band_gap_eV": 0.75, "stable_charges": [5, 3, 1, -1], "further_charges_may_be_stable": true, "transition_levels": [{"charges": "+5/+3", "above_valence_band_eV": 0.15, "below_conduction_band_eV": 0.59}, {"charges": "+3/+1", "above_valence_band_eV": 0.66, "below_conduction_band_eV": 0.09}, {"charges": "+1/-1", "above_valence_band_eV": 0.66, "below_conduction_band_eV": 0.09}]}}}, "formation_energy_from_the_elements_in_mid_gap": {"about": "The guest comes from its element at 0 K, and any atom that it replaces returns to its own, so no compound limits their chemical potentials. The Fermi level is in the middle of HSE06's gap, and each method has its own lowest charge there. The elements have r²SCAN's structures and magnetic orders in each method, but for weak moments and moves worth under 0.05 eV, and any change that r²SCAN found in a larger supercell is added in each. Unless it's noted otherwise, the r²SCAN and rev-vdW-DF2 values are VASP's, shifted by our DFT code's difference from it on single points in r²SCAN. The HSE06 value comes from the same code and supercells as its levels, with no dispersion forces. The rev-vdW-DF2 value comes from single points in VASP on r²SCAN's structures and spins, at each charge within 0.5 eV of the lowest in r²SCAN. HSE06's and rev-vdW-DF2's formation energies haven't been checked against measurements.", "r²SCAN+rVV10": {"program": "VASP, shifted towards our DFT code", "charge": 3, "energy_eV": 1.51}, "HSE06": {"program": "our DFT code", "charge": 3, "energy_eV": 1.28, "by_charge_with_fermi_level_at_valence_band_top_eV": {"+5": -0.54, "+3": 0.02, "−1": 3.0}}, "rev-vdW-DF2": {"program": "VASP, shifted towards our DFT code", "charge": 3, "energy_eV": 1.31}, "agreement": {"on_the_sign": "they agree", "spread_eV": 0.23, "spread_as_percent_of_the_mean_size": 17}}, "explaining_quantities": {"about": "These are for the first supercell, and the charges that came out stable, except those whose energy is only an estimate. Each functional relaxes from the last one's structure, and stops once it's predicted to gain under 8 meV more (16 in r²SCAN, after its first step), so distances may be a few hundredths of an Å off its own minimum, or still the last one's. One k-point can split bonds that should be equal, by as much as 6% for a soft centre in a narrow gap, and so a splitting of that size doesn't show a real distortion. A guest's move off its site may be false too. Orbitals are Kohn–Sham ones at the supercell's one k-point, which misses the band edges, and count from that functional's own valence-band top with no correction for the cell's charge, so they aren't transition levels. The nearest atoms needn't all be bonded.", "host_band_edges_on_r²SCAN+rVV10's_structure_with_the_mean_potentials_aligned": {"r²SCAN+rVV10": {"valence_band_top_eV": 0.0, "conduction_band_bottom_eV": 0.59}, "HSE06": {"valence_band_top_eV": -0.17, "conduction_band_bottom_eV": 0.64}}, "host_static_permittivity_in_r²SCAN_principal_values": [14.5, 81.7, 81.7], "r²SCAN+rVV10": {"moments_and_shares": "within VASP's atomic spheres", "by_charge": {"+5": {"nearest_atoms_Å": {"Se": [2.21, 2.22, 2.23, 2.25]}, "largest_move_of_a_host_atom_Å": 0.3, "the_cell's_moment_μB": 0, "highest_filled_orbital": {"eV": -0.32, "percent_on_the_guest": 0}, "lowest_empty_orbital": {"eV": 0.69}}, "+3": {"nearest_atoms_Å": {"Se": [2.31, 2.33, 2.35, 3.14]}, "largest_move_of_a_host_atom_Å": 0.41, "the_cell's_moment_μB": 0, "highest_filled_orbital": {"eV": -0.3, "percent_on_the_guest": 2}, "lowest_empty_orbital": {"eV": 0.98, "percent_on_the_guest": 10}}, "+1": {"nearest_atoms_Å": {"Se": [2.3, 2.33, 2.95], "Bi": [2.73]}, "largest_move_of_a_host_atom_Å": 1.86, "the_cell's_moment_μB": 0, "highest_filled_orbital": {"eV": 0.2, "percent_on_the_guest": 17}, "lowest_empty_orbital": {"eV": 1.11, "percent_on_the_guest": 4}}, "-1": {"nearest_atoms_Å": {"Se": [2.22, 3.09], "Bi": [2.65, 2.68]}, "largest_move_of_a_host_atom_Å": 1.3, "the_cell's_moment_μB": 0, "highest_filled_orbital": {"eV": 0.23, "percent_on_the_guest": 13}, "lowest_empty_orbital": {"eV": 1.14, "percent_on_the_guest": 0}}}}, "HSE06": {"moments_and_shares": "Hirshfeld's and Voronoi's, in our DFT code", "by_charge": {"+5": {"nearest_atoms_Å": {"Se": [2.18, 2.21, 2.21, 2.22]}, "largest_move_of_a_host_atom_Å": 0.34, "the_cell's_moment_μB": 0, "highest_filled_orbital": {"eV": -0.3, "percent_on_the_guest": 0}, "lowest_empty_orbital": {"eV": 1.23, "percent_on_the_guest": 7}}, "+3": {"nearest_atoms_Å": {"Se": [2.27, 2.29, 2.3, 3.19]}, "largest_move_of_a_host_atom_Å": 0.38, "the_cell's_moment_μB": 0, "highest_filled_orbital": {"eV": -0.25, "percent_on_the_guest": 6}, "lowest_empty_orbital": {"eV": 1.36, "percent_on_the_guest": 4}}, "-1": {"nearest_atoms_Å": {"Se": [2.21, 3.13], "Bi": [2.63, 2.65]}, "largest_move_of_a_host_atom_Å": 1.3, "the_cell's_moment_μB": 0, "highest_filled_orbital": {"eV": 0.22, "percent_on_the_guest": 20}, "lowest_empty_orbital": {"eV": 1.41, "percent_on_the_guest": 1}}}}, "DD-RSH-CAM": {"moments_and_shares": "Hirshfeld's and Voronoi's, in our DFT code", "by_charge": {"+5": {"nearest_atoms_Å": {"Se": [2.2, 2.22, 2.22, 2.23]}, "largest_move_of_a_host_atom_Å": 0.32, "the_cell's_moment_μB": 0, "highest_filled_orbital": {"percent_on_the_guest": 0}, "lowest_empty_orbital": {"eV": 1.0, "percent_on_the_guest": 8}}, "+3": {"nearest_atoms_Å": {"Se": [2.28, 2.3, 2.31, 3.17]}, "largest_move_of_a_host_atom_Å": 0.39, "the_cell's_moment_μB": 0, "highest_filled_orbital": {"eV": -0.3, "percent_on_the_guest": 4}, "lowest_empty_orbital": {"eV": 1.24, "percent_on_the_guest": 6}}, "+1": {"nearest_atoms_Å": {"Se": [2.29, 2.31, 2.96], "Bi": [2.72]}, "largest_move_of_a_host_atom_Å": 1.86, "the_cell's_moment_μB": 0, "highest_filled_orbital": {"eV": 0.17, "percent_on_the_guest": 18}, "lowest_empty_orbital": {"eV": 1.31, "percent_on_the_guest": 4}}, "-1": {"nearest_atoms_Å": {"Se": [2.21, 3.11], "Bi": [2.65, 2.67]}, "largest_move_of_a_host_atom_Å": 1.29, "the_cell's_moment_μB": 0, "highest_filled_orbital": {"eV": 0.19}, "lowest_empty_orbital": {"eV": 1.31, "percent_on_the_guest": 1}}}}}, "structure": {"host": {"relaxed_in": "r²SCAN+rVV10", "relaxed_by": "our DFT code", "cell": {"a": 4.145, "c": 29.28}, "sites": [["Bi", "6c", 0, 0, 0.3994], ["Se", "3a", 0, 0, 0], ["Se", "6c", 0, 0, 0.2143]], "starting_structure": "a measured one from the Crystallography Open Database"}, "defect_in_r²SCAN+rVV10": {"supercell_vectors_Å": [[-10.362, 3.589, 0.0], [-4.145, -4.786, -9.76], [-6.217, -5.982, 9.76]], "the_16_nearest_atoms_from_the_guest_by_charge_Å": {"+5": [["Se", 1.84, 1.05, -0.63], ["Se", 0.0, -0.01, 2.22], ["Se", -1.84, 1.09, -0.63], ["Se", -0.05, -2.15, -0.64], ["Bi", 2.1, -1.31, -2.54], ["Bi", -0.06, 2.54, -2.5], ["Bi", -2.21, -1.27, -2.54], ["Se", -0.02, 0.01, -4.29], ["Bi", 2.3, -1.29, 3.65], ["Bi", -0.03, 2.62, 3.67], ["Bi", -2.28, -1.29, 3.68], ["Se", -2.08, 3.61, 2.0], ["Se", 2.09, -3.59, 2.03], ["Se", 2.03, 3.63, 2.03], ["Se", 4.15, -0.07, 2.06], ["Se", -4.18, -0.04, 2.04]], "+3": [["Se", 1.82, -0.6, -1.3], ["Se", 0.01, -1.7, 1.59], ["Se", -1.86, -0.56, -1.33], ["Se", 2.02, 1.78, 1.62], ["Se", -2.02, 1.83, 1.64], ["Se", 0.01, 2.92, -1.34], ["Bi", -0.05, 0.7, -3.21], ["Bi", 0.0, 0.71, 3.36], ["Se", -0.01, -4.25, -1.23], ["Bi", -2.03, -3.1, -2.84], ["Bi", 1.98, -3.13, -2.85], ["Se", -4.16, -1.78, 1.5], ["Se", 4.17, -1.84, 1.51], ["Bi", -2.21, -3.0, 3.09], ["Bi", 2.26, -3.03, 3.1], ["Se", -0.01, -1.82, -4.8]], "+1": [["Se", 0.0, 2.16, 0.78], ["Se", -1.95, -0.96, 0.82], ["Bi", -0.1, 0.13, -2.73], ["Se", 2.38, -1.23, 1.24], ["Se", 0.02, -2.68, -2.52], ["Se", 2.42, 1.41, -2.52], ["Bi", 0.11, -2.34, 3.0], ["Bi", 2.17, 1.2, 3.0], ["Bi", -2.02, 1.26, 3.11], ["Se", -2.51, 1.56, -2.61], ["Bi", 2.11, -3.52, -0.82], ["Bi", -2.08, -3.56, -0.93], ["Bi", 4.21, 0.06, -0.81], ["Bi", -4.2, 0.11, -0.94], ["Bi", -2.06, 3.73, -0.9], ["Bi", 2.14, 3.69, -0.93]], "-1": [["Se", 1.99, 0.88, 0.43], ["Bi", -1.25, 1.62, -1.68], ["Bi", 0.77, -1.94, -1.67], ["Se", -1.18, -0.8, 2.74], ["Se", -3.37, 0.47, -0.17], ["Se", -1.24, -3.25, -0.17], ["Se", -1.21, -0.78, -3.65], ["Bi", 3.15, 1.74, -1.83], ["Se", 0.86, 2.86, 2.72], ["Se", -1.1, 4.0, -0.1], ["Bi", -3.28, -1.94, -1.71], ["Se", 3.08, -0.85, 2.74], ["Se", 2.94, -3.09, -0.12], ["Se", 0.87, 2.81, -3.57], ["Bi", -1.2, 1.65, 4.24], ["Se", 2.91, -0.73, -3.63]]}}}, "notes": {"on all the methods": ["Charges from +5 to −3 were calculated, in a supercell of 50 atoms whose images lie 11.0 Å apart. There, at one mean-value k-point, away from Γ, VASP relaxed 245 defect structures with PBEsol, and then, with r²SCAN+rVV10, the best at each charge that the defect held. A relaxation stops, often at its first step in the second functional, once it is predicted to gain under 4 meV more in the first or 8 meV in the second (16 after its first step), and that gain is counted. One that runs out of steps may have up to 50 meV left. The size correction (after Kumagai and Oba) uses a static permittivity of 15 to 82 by axis. Of the structures in PBEsol, 168 began from random places, at charges of +5, +4, +3, +2, +1, 0 and −1, and 14 of these came to no usable end. An earlier best structure at each such charge was also relaxed further in PBEsol, towards a tolerance of 0.2 meV. Where PBEsol left other forms near the best there, the lowest few were relaxed in r²SCAN+rVV10 too. Last, 16 in PBEsol began from the best structure of a nearby charge. That stage found no clearly lower state that is counted. Since the first supercell's size can decide between close structures, four more of them, at charges of +3 and +1, were relaxed in r²SCAN+rVV10 in a larger one too. No clearly lower state came of that.", "Only its likeliest places and some random ones were calculated, so a lower one may have been missed.", "A guest that takes a host atom's site, and leaves that atom between the others, can count as this defect too, but the search often misses such forms. The values aren't compared with those of the two as separate defects, which may cost less.", "Only the nearest neighbours are listed, so longer bonds may be left out.", "Every value leaves out spin–orbit coupling, which in r²SCAN+rVV10 narrows the host's gap by 0.55 eV (91%).", "The host was relaxed with its symmetry kept. On a coarser k-mesh that both codes took, VASP's gap with the supercell's PAW files differs from our DFT code's in HSE06 by +0.001 eV (+0.1%), and in DD-RSH-CAM by +0.022 eV (+3.0%).", "DD-RSH-CAM's share of exact exchange comes from the electronic permittivity in r²SCAN, and wasn't made self-consistent. Fitted to the screening in the random-phase approximation on r²SCAN's bands, its inverse range is 1.19 Å⁻¹.", "Spin–orbit coupling closes the host's gap in r²SCAN, or nearly does, and may invert its bands, so that gap's change may understate how far the edges move.", "The search can still miss a lower structure. In 91 settled defects of a random sample, twelve further random starting structures at each charge that they held lowered the least energy at some Fermi level by over 0.1 eV in 11, in r²SCAN's first supercell. The median of those falls was 0.4 eV (17% of the gap), and the largest 1.9 eV. Counting unstable charges too, 27 of 424 states fell by over 0.1 eV. This record's search had one more round than was tested there, and how often that still misses a structure wasn't measured.", "To scale any error here, 0.1 eV is 12% of this crystal's gap in HSE06. The tests and other runs of ours that the methods' notes cite mostly used earlier builds of the programs."], "on r²SCAN+rVV10": ["Aligned by the mean electrostatic potential, HSE06's valence-band top lies 0.17 eV below r²SCAN+rVV10's, and its conduction-band bottom 0.05 eV above r²SCAN+rVV10's, whose gap is 0.59 eV with the supercell's settings. Unless it is said below, a deep level stays put while those edges move, so its depth changes by that edge's shift.", "With r²SCAN+rVV10, VASP also relaxed the states that are stable or nearly so in a larger supercell, of 95 atoms whose images lie 14.3 Å apart, and corrected them likewise. That changed their energies by +0.38 eV at +5, +0.16 eV at +4, +0.29 eV at +3, −0.02 eV at +2, +0.04 eV at +1, +0.01 eV at 0 and +0.11 eV at −1. In that cell they and the perfect crystal were last relaxed with four k-points in place of one, which by itself changed their energies by up to 0.18 eV, except that a state with a trapped or a widely spread carrier kept one, and takes that change from a state without it. The results include those changes, while the structures and the relaxation that follows a capture are the first cell's. Any other charge takes the change of the nearest one that was repeated. Counting from the valence-band top, the first cell alone gave (+5/+3) at 0.17 eV; (+3/−1) at 0.70 eV. A still larger cell might move (+3/+1) and the formation energy by up to as much again, either way.", "The level (+5/+3) takes more than one electron at once (negative U), and there the charge +4 lies 0.17 eV higher. The level (+3/+1) takes more than one electron at once, but there the charge +2 lies 0.05 eV higher, so near that a negative U isn't shown. The level (+1/−1) takes more than one electron at once, but there the charge 0 lies 0.05 eV higher, so near that a negative U isn't shown.", "At a charge of −1, it has 1 Se at 2.22 Å and 2 Bi at 2.66 Å, and one Se atom has moved 1.3 Å away from it. At a charge of +1, it has 2 Se at 2.30 to 2.33 Å and 1 Bi at 2.73 Å, and one Bi atom has moved 1.9 Å away from it. At a charge of +3, it has 3 Se at 2.31 to 2.35 Å. At a charge of +5, it has 4 Se at 2.21 to 2.25 Å.", "At a charge of +5 the defect can capture an electron from the conduction-band bottom, which frees 0.51 eV. The atoms then move, by 3.0 amu^½ Å in mass-weighted distance, and give 0.24 eV to phonons. Of that relaxation, 0.03 eV is the correction for the cell's size, mostly for the ions' polarisation beyond it. The motion and its forces are only those within the cell. By the forces that set off that motion, the phonons' mean energy is 19 meV. Any error in HSE06's gap passes into these energies. This capture is at the level (+5/+4), 0.29 eV above the valence-band top and 0.51 eV below the conduction-band bottom. That isn't among the levels above, since the state at a charge of +4 misses being stable by 0.17 eV where it comes nearest. In that state, with one unpaired electron and 63% of the atoms' spin on one P, four Se and two Bi, it has 4 Se at 2.28 to 2.35 Å. In our tests of an earlier version of this method in GaN, emission peaks were 0.15 to 0.9 eV too low, or 4 to 26% of its gap. In r²SCAN+rVV10 a larger supercell with four k-points makes the relaxation energy 38% higher. Neither cell's value is known to be right. This capture's own is the first cell's, so it and the distance, Huang–Rhys factor, barrier and emission that go with it can't be trusted. The zero-phonon line doesn't depend on it.", "That near the valence-band top, and at so high a charge, (+5/+3) may not lie in the gap at all, given the error of the correction for the cell's size. At a charge of +5 the correction for the cell's size is 1.0 eV. It takes the charge as a point, and hasn't been tested here at so high a charge, so what rests on that state is less sure than usual.", "With the Fermi level at the valence-band top, the formation energy is 5.03 eV at a charge of −2 and 5.76 eV at −3. By these runs those charges are never stable, and in a larger cell the defect may not keep them.", "The level (+5/+3) lies inside r²SCAN's own valence band, and would leave the gap if it moved with that edge to HSE06's.", "The chemical potentials rest on energies at 0 K in r²SCAN+rVV10, by our DFT code, of the elements, the host and any competing phases, each relaxed within its symmetry and searched for lower magnetic states in small cells. Those phases were picked from lists of known and predicted crystals by earlier calculations and learned potentials' estimates, so one may have been missed. Unmeasured cells that seem to be only the host with a little of the guest weren't counted."], "on HSE06": ["Our DFT code then relaxed the perfect cell and nine of the defect's structures in HSE06, on the same lattice but without dispersion forces. The perfect cell's atoms moved by up to 0.03 Å, which gained 0.04 eV, and the defect's structures were given the same moves beforehand. The valence-band top and the gap of 0.84 eV are HSE06's by our DFT code for the crystal's own cell, whose atoms were relaxed likewise, but on a k-mesh and with its symmetry kept. That widened the gap by 0.03 eV.", "At each structure's end our DFT code searched for a lower electronic state, with the net spin free. The atoms were held in that search, so it can miss a state that is lower only once they have moved. For the states that count it found none more than 0.03 eV lower.", "With r²SCAN+rVV10, VASP also relaxed the states that are stable or nearly so in a larger supercell, of 95 atoms whose images lie 14.3 Å apart, and corrected them likewise. That changed their energies by +0.38 eV at +5, +0.16 eV at +4, +0.29 eV at +3, −0.02 eV at +2, +0.04 eV at +1, +0.01 eV at 0 and +0.11 eV at −1. In that cell they and the perfect crystal were last relaxed with four k-points in place of one, which by itself changed their energies by up to 0.18 eV, except that a state with a trapped or a widely spread carrier kept one, and takes that change from a state without it. HSE06 wasn't run in that cell, and its energies at those charges are given the same changes. A still larger cell might move a level by up to as much again, either way. Any other charge takes the change of the nearest one that was repeated.", "As the Fermi level rises through the gap, the defect's charge goes from +5 to +3, then −1. (+5/+3) lies 0.28 eV above the valence-band top and 0.56 eV below the conduction-band bottom. It takes more than one electron at once (negative U), and there the charge +4 lies 0.25 eV higher. (+3/−1) lies 0.75 eV above the valence-band top and 0.09 eV below the conduction-band bottom. It takes more than one electron at once, but there the charge +2 lies 0.06 eV higher, +1 lies 0.01 eV higher and 0 lies 0.10 eV higher by a hydrogen-like estimate, so near that a negative U isn't shown.", "Counting from the valence-band top, the study from r²SCAN+rVV10's energies, in HSE06's gap of 0.81 eV on r²SCAN's structure, has (+5/+3) at 0.12 eV; (+3/+1) at 0.65 eV; (+1/−1) at 0.66 eV.", "At a charge of −1, it has 1 Se at 2.21 Å and 2 Bi at 2.64 Å, and one Se atom has moved 1.3 Å away from it. At a charge of +3, it has 3 Se at 2.27 to 2.30 Å. At a charge of +5, it has 4 Se at 2.18 to 2.22 Å.", "At a charge of +1 it can rearrange, but the best such structure that was found misses being stable by 0.01 eV where it comes nearest: it has 2 Se at 2.28 Å and 1 Bi at 2.69 Å, and one Bi atom has moved 1.8 Å away from it.", "The defect's own relaxation in HSE06 gained 0.05 eV at +5, 0.05 eV at +4, 0.06 eV at +3, 0.04 eV at +2, 0.03 eV at +1, 0.02 eV at 0, 0.02 eV at −1, 0.02 eV at −2 and 0.02 eV at −3.", "The following capture's numbers are only for information, and aren't settled, since one of its two states isn't counted as stable. At a charge of +4 the defect can capture a hole from the valence-band top, which frees 0.53 eV. The atoms then move, by 3.1 amu^½ Å in mass-weighted distance, and give 0.37 eV to phonons, so the emission peaks at 0.16 eV. Of that relaxation, 0.12 eV is the correction for the cell's size, mostly for the ions' polarisation beyond it. The motion and its forces are only those within the cell. By the forces that set off that motion, the phonons' mean energy is 20 meV, and so the Huang–Rhys factor is 19. That makes the band 0.20 eV wide at half its height in the cold, and 0.33 eV at 300 K. The two states' parabolas cross 0.02 eV up, which is the classical barrier to capture without light. Any error in HSE06's gap passes into these energies. This capture is at the level (+5/+4), 0.53 eV above the valence-band top and 0.31 eV below the conduction-band bottom. That isn't among the levels above, since the state at a charge of +4 misses being stable by 0.25 eV where it comes nearest. In that state, with one unpaired electron and 59% of the atoms' spin on four Se, one P and two Bi, it has 4 Se at 2.24 to 2.33 Å.", "That near the valence-band top, and at so high a charge, (+5/+3) may not lie in the gap at all, given the error of the correction for the cell's size. At a charge of +5 the correction for the cell's size is 0.3 eV. It takes the charge as a point, and hasn't been tested here at so high a charge, so what rests on that state is less sure than usual.", "The level (+3/−1) lies so near the conduction-band bottom that the charge −1 may not be stable."], "on DD-RSH-CAM": ["Our DFT code then relaxed the perfect cell and nine of the defect's structures in DD-RSH-CAM, on the same lattice but without dispersion forces. The perfect cell's atoms moved by up to 0.01 Å, which gained 0.01 eV, and the defect's structures were given the same moves beforehand. The valence-band top and the gap of 0.75 eV are DD-RSH-CAM's by our DFT code for the crystal's own cell, whose atoms were relaxed likewise, but on a k-mesh and with its symmetry kept. That widened the gap by 0.02 eV. DD-RSH-CAM's share of exact exchange falls from 100% at short range to 6% at long range, which is the inverse of the crystal's electronic permittivity, and is half way between at 0.4 Å.", "At each structure's end our DFT code searched for a lower electronic state, with the net spin free. The atoms were held in that search, so it can miss a state that is lower only once they have moved. For the states that count it found none more than 0.03 eV lower.", "With r²SCAN+rVV10, VASP also relaxed the states that are stable or nearly so in a larger supercell, of 95 atoms whose images lie 14.3 Å apart, and corrected them likewise. That changed their energies by +0.38 eV at +5, +0.16 eV at +4, +0.29 eV at +3, −0.02 eV at +2, +0.04 eV at +1, +0.01 eV at 0 and +0.11 eV at −1. In that cell they and the perfect crystal were last relaxed with four k-points in place of one, which by itself changed their energies by up to 0.18 eV, except that a state with a trapped or a widely spread carrier kept one, and takes that change from a state without it. DD-RSH-CAM wasn't run in that cell, and its energies at those charges are given the same changes. A still larger cell might move a level by up to as much again, either way. Any other charge takes the change of the nearest one that was repeated.", "As the Fermi level rises through the gap, the defect's charge goes from +5 to +3, then +1, then −1. (+5/+3) lies 0.15 eV above the valence-band top and 0.59 eV below the conduction-band bottom. It takes more than one electron at once (negative U), and there the charge +4 lies 0.18 eV higher. (+3/+1) lies 0.66 eV above the valence-band top and 0.09 eV below the conduction-band bottom. It takes more than one electron at once, but there the charge +2 lies 0.01 eV higher, so near that a negative U isn't shown. (+1/−1) lies 0.66 eV above the valence-band top and 0.09 eV below the conduction-band bottom. It takes more than one electron at once, but there the charge 0 lies 0.08 eV higher by a hydrogen-like estimate, so near that a negative U isn't shown.", "Counting from the valence-band top, the study from r²SCAN+rVV10's energies, in HSE06's gap of 0.8 eV, has (+5/+3) at 0.12 eV; (+3/+1) at 0.65 eV; (+1/−1) at 0.66 eV. That puts (+5/+3) 0.68 eV, (+3/+1) 0.16 eV and (+1/−1) 0.15 eV below HSE06's conduction-band bottom.", "At a charge of −1, it has 1 Se at 2.21 Å and 2 Bi at 2.66 Å, and one Se atom has moved 1.3 Å away from it. At a charge of +1, it has 2 Se at 2.30 Å and 1 Bi at 2.72 Å, and one Bi atom has moved 1.9 Å away from it. At a charge of +3, it has 3 Se at 2.28 to 2.31 Å. At a charge of +5, it has 4 Se at 2.20 to 2.23 Å.", "The defect's own relaxation in DD-RSH-CAM gained 0.02 eV at +5, 0.03 eV at +4, 0.03 eV at +3, 0.03 eV at +2, 0.02 eV at +1, 0.01 eV at 0, 0.01 eV at −1, 0.02 eV at −2 and 0.01 eV at −3.", "The following capture's numbers are only for information, and aren't settled, since one of its two states isn't counted as stable. At a charge of +5 the defect can capture an electron from the conduction-band bottom, which frees 0.41 eV. The atoms then move, by 2.9 amu^½ Å in mass-weighted distance, and give 0.23 eV to phonons, so the emission peaks at 0.18 eV. Of that relaxation, 0.04 eV is the correction for the cell's size, mostly for the ions' polarisation beyond it. The motion and its forces are only those within the cell. By the forces that set off that motion, the phonons' mean energy is 19 meV, and so the Huang–Rhys factor is 12. That makes the band 0.15 eV wide at half its height in the cold, and 0.26 eV at 300 K. The two states' parabolas cross 0.04 eV up, which is the classical barrier to capture without light. Any error in DD-RSH-CAM's gap passes into these energies. This capture is at the level (+5/+4), 0.34 eV above the valence-band top and 0.41 eV below the conduction-band bottom. That isn't among the levels above, since the state at a charge of +4 misses being stable by 0.18 eV where it comes nearest. In that state, with one unpaired electron and 58% of the atoms' spin on four Se, one P and two Bi, it has 4 Se at 2.25 to 2.33 Å.", "That near the valence-band top, and at so high a charge, (+5/+3) may not lie in the gap at all, given the error of the correction for the cell's size. At a charge of +5 the correction for the cell's size is 0.3 eV. It takes the charge as a point, and hasn't been tested here at so high a charge, so what rests on that state is less sure than usual.", "The level (+1/−1) lies so near the conduction-band bottom that the charge −1 may not be stable."]}, "run_times": ["HSE06 single point, with a search for lower states, in our DFT code, 2 runs (50 to 51 atoms): 150 to 181 s each on 8 vCPUs (AMD EPYC).", "HSE06 relaxation, with a search for lower states, in our DFT code, 10 runs (50 to 51 atoms): 203 to 1,131 s each on 8 vCPUs (AMD EPYC, Intel Xeon).", "HSE06 band edges of the host in our DFT code (5 atoms): 5 s on 16 vCPUs (AMD EPYC).", "HSE06 relaxation of the host's own cell in our DFT code (5 atoms): 45 s on 8 vCPUs (Intel Xeon).", "HSE06 band edges of the host in our DFT code (5 atoms): 14 s on 8 vCPUs (AMD EPYC).", "DD-RSH-CAM single point, with a search for lower states, in our DFT code, 2 runs (50 to 51 atoms): 342 to 608 s each on 8 vCPUs (AMD EPYC).", "DD-RSH-CAM relaxation, with a search for lower states, in our DFT code, 10 runs (50 to 51 atoms): 187 to 964 s each on 8 vCPUs (AMD EPYC, Intel Xeon).", "DD-RSH-CAM band edges of the host in our DFT code, 2 runs (5 atoms): 8 to 17 s each on 16 vCPUs (AMD EPYC, Intel Xeon).", "DD-RSH-CAM relaxation of the host's own cell in our DFT code (5 atoms): 32 s on 8 vCPUs (AMD EPYC).", "HSE06 single point of a reference in our DFT code (4 atoms): 9 s on 8 vCPUs (AMD EPYC).", "r²SCAN+rVV10 single point, with a search for lower states, in our DFT code, 5 runs (50 to 51 atoms): 51 to 177 s each on 8 vCPUs (AMD EPYC, Intel Xeon).", "r²SCAN+rVV10 single point of a reference in our DFT code (4 atoms): 10 s on 8 vCPUs (Intel Xeon)."]}